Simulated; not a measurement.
{"formula": "La2AgN", "space_group": "Cmcm", "property": "orbital make-up of the electronic states", "method": {"name": "r²SCAN, with Löwdin's projections of the states", "program": "our DFT code", "known_error": "In our tests on 61 crystals, our DFT code and VASP agreed within 0.05 eV on a centre and 1 point on a share nine times in ten, but another choice of orbitals often changes a share by 10 to 60% of itself, and typically moves a centre by 0.1 eV, or by 0.3 for an early metal's d and 0.7 for a metal's p."}, "notes": ["Our DFT code projects the states on free atoms' orbitals, made orthogonal by Löwdin's method, and our own script averages over energy, so counts and shares are approximate.", "A shell's centre is the mean energy of the middle 80% of its filled states, over all its element's atoms, and its marks are the means around their 10% and 90% points. Its count includes its share of the bonds, so a formally empty shell has one too.", "What a shell has below the lowest energy that is counted, as in the 2s bands of N, O and F, is left out, so its count can be short.", "Energies are from the Fermi level, and states are counted down to −12 eV. A shell may have gaps between its marks, so its centre is a mean and needn't be a level. Weight in a distant band can pull a mark far out, and the centre too.", "Densities of states are of both spins, and are converged to about 5%, except beside narrow peaks and in dips. Those at the Fermi level are averaged over about 0.1 eV, so beside a steep edge they take in its tail.", "The rest of the states lies in shells that aren't named, such as most elements' outer s, or in no orbital, as between the atoms. Most metals' empty p shells aren't projected on, so their neighbours' counts and shares take in part of that weight.", "The d shell of La is wide enough to take in part of the neighbours' states, so its weight in the filled states and at the Fermi level can be too high.", "The f shell of La is empty in the free atom, so its count is mixed in from other states, and its weight in the filled states and at the Fermi level depends much on the projection."], "values": {"filled_shells": {"La 5d": {"electrons_per_atom": 1.9, "centre_eV": -2.09, "lower_mark_eV": -4.3, "upper_mark_eV": -0.2}, "La 4f": {"electrons_per_atom": 0.2, "centre_eV": -2.13, "lower_mark_eV": -4.1, "upper_mark_eV": -0.2}, "Ag 4d": {"electrons_per_atom": 9.8, "centre_eV": -5.12, "lower_mark_eV": -5.6, "upper_mark_eV": -4.5}, "N 2p": {"electrons_per_atom": 3.9, "centre_eV": -3.05, "lower_mark_eV": -3.8, "upper_mark_eV": -2.2}}, "states_at_the_fermi_level_per_eV_per_atom": 0.68, "mean_states_per_eV_per_atom_in_ranges_from_the_fermi_level": {"−1.5 to 0 eV": 0.36, "−0.3 to 0 eV": 0.64, "0 to 0.3 eV": 0.79, "0 to 1.5 eV": 0.78}, "shares_at_the_fermi_level_percent": {"La 5d": 66, "La 4f": 8, "N 2p": 4, "Ag 4d": 1, "the rest": 21}, "states_at_the_fermi_level_per_eV_per_atom_of_its_element": {"La 5d": 0.9, "La 4f": 0.11, "Ag 4d": 0.037, "N 2p": 0.11}}, "structure": {"cell": {"a": 3.689, "b": 18.827, "c": 5.252}, "sites": [["La", "4c", 0, 0.1018, 0.25], ["La", "4c", 0, 0.2925, 0.25], ["Ag", "4c", 0, 0.4622, 0.25], ["N", "4c", 0, 0.6942, 0.25]], "relaxed_in": "r²SCAN", "starting_structure": "a calculated one from the Open Quantum Materials Database"}, "ground_state": {"method": "r²SCAN", "program": "our DFT code", "energy_above_hull_meV_per_atom": 21, "magnetic_order": "none"}, "notes_on_the_results": {"notes": ["Within 1.5 eV of the Fermi level the density of states, per eV and atom and averaged over about 0.1 eV, is highest (1.19) at +1.25 eV. Within 1.5 eV of the Fermi level it is lowest (0.090) at −1.05 eV."]}, "run_times": {"this_property": ["Our DFT code, r²SCAN single point with density of states (8 atoms, 700 k-points, 4,212-point k-mesh for the density of states): 44 s on 16 vCPUs (AMD EPYC)."]}}